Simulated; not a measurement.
{"formula": "Sn4SbSeS2", "space_group": "P2/m", "property": "orbital make-up of the electronic states", "method": {"name": "r²SCAN+rVV10, with Löwdin's projections of the states", "program": "our DFT code", "known_error": "In our tests on 61 crystals, our DFT code and VASP agreed within 0.05 eV on a centre and 1 point on a share nine times in ten, but another choice of orbitals often changes a share by 10 to 60% of itself, and typically moves a centre by 0.1 eV, or by 0.3 for an early metal's d and 0.7 for a metal's p."}, "notes": ["Our DFT code projects the states on free atoms' orbitals, made orthogonal by Löwdin's method, and our own script averages over energy, so counts and shares are approximate.", "A shell's centre is the mean energy of the middle 80% of its filled states, over all its element's atoms, and its marks are the means around their 10% and 90% points. Its count includes its share of the bonds, so a formally empty shell has one too.", "Energies are from the Fermi level, and states are counted down to −17 eV. A shell may have gaps between its marks, so its centre is a mean and needn't be a level. Weight in a distant band can pull a mark far out, and the centre too.", "Densities of states are of both spins, and are converged to about 5%, except beside narrow peaks and in dips. Those at the Fermi level are averaged over about 0.1 eV, so beside a steep edge they take in its tail.", "The rest of the states lies in shells that aren't named, such as most elements' outer s, or in no orbital, as between the atoms.", "These states are calculated without spin–orbit coupling, which would split Sb 5p, Se 4p and Sn 5p."], "values": {"filled_shells": {"Sn 5s": {"electrons_per_atom": 1.8, "centre_eV": -6.15, "lower_mark_eV": -9.6, "upper_mark_eV": -0.9}, "Sn 5p": {"electrons_per_atom": 1.9, "centre_eV": null, "lower_mark_eV": null, "upper_mark_eV": -0.9}, "Sb 5s": {"electrons_per_atom": 1.6, "centre_eV": -9.28, "lower_mark_eV": -10.7, "upper_mark_eV": -4.8}, "Sb 5p": {"electrons_per_atom": 3.5, "centre_eV": -2.86, "lower_mark_eV": -7.5, "upper_mark_eV": -0.5}, "Se 4p": {"electrons_per_atom": 4.5, "centre_eV": -3.33, "lower_mark_eV": -6.7, "upper_mark_eV": -1.3}, "S 3p": {"electrons_per_atom": 4.5, "centre_eV": -3.62, "lower_mark_eV": -6.8, "upper_mark_eV": -1.2}}, "states_at_the_fermi_level_per_eV_per_atom": 0.34, "mean_states_per_eV_per_atom_in_ranges_from_the_fermi_level": {"−1.5 to 0 eV": 0.44, "−0.3 to 0 eV": 0.45, "0 to 0.3 eV": 0.3, "0 to 1.5 eV": 0.2}, "shares_at_the_fermi_level_percent": {"Sn 5p": 25, "Sn 5s": 24, "S 3p": 22, "Sb 5p": 19, "Se 4p": 5, "Sb 5s": 1, "the rest": 5}, "states_at_the_fermi_level_per_eV_per_atom_of_its_element": {"Sn 5s": 0.16, "Sn 5p": 0.17, "Sb 5s": 0.024, "Sb 5p": 0.52, "Se 4p": 0.14, "S 3p": 0.29}}, "structure": {"cell": {"a": 7.183, "b": 4.189, "c": 7.254, "beta": 110.03}, "sites": [["Sn", "2m", 0.2614, 0, 0.7523], ["Sn", "2n", 0.2623, 0.5, 0.2551], ["Sb", "1a", 0, 0, 0], ["Se", "1f", 0, 0.5, 0.5], ["S", "1e", 0.5, 0.5, 0], ["S", "1g", 0.5, 0, 0.5]], "relaxed_in": "r²SCAN+rVV10", "starting_structure": "a calculated one from the Alexandria database"}, "ground_state": {"method": "r²SCAN+rVV10", "program": "our DFT code", "energy_above_hull_meV_per_atom": 110, "magnetic_order": "none"}, "notes_on_the_results": {"notes": ["Part of Sn 5p lies far down, among the s bands, which pull its lower mark down to −12.2 eV, and can pull its centre too, which comes out at −4.27 eV, so neither is given as a value.", "Within 1.5 eV of the Fermi level the density of states, per eV and atom and averaged over about 0.1 eV, is highest (0.54) at the upper end of that range. Within 1.5 eV of the Fermi level it is lowest (0.032) at +0.60 eV."]}, "run_times": {"this_property": ["Our DFT code, r²SCAN+rVV10 single point with density of states (8 atoms, 270 k-points, 1,600-point k-mesh for the density of states): 42 s on 16 vCPUs (Intel Xeon)."]}}